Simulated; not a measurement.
{"formula": "Sc3Ni8Sn", "space_group": "R3m", "property": "Bader charges", "method": {"name": "r²SCAN, with Bader's analysis of the density", "program": "our DFT code", "known_error": "In our tests on over 100 crystals, our DFT code's and VASP's mean charges of an element differed by 0.01 e in the median, and by about 0.3 e at most, in perchlorates, where our DFT code's match a calculation with all the electrons."}, "notes": ["Sites are numbered by element in the order of the structure's list, and are given only where an element's atoms differ by 0.05 e or more.", "A Bader charge is not an oxidation state: in a salt it's usually smaller, and in an alloy it also counts how the atoms share the space.", "Our own script averages the atoms' charges, and gives any maximum of the density on a bond between two like atoms of a non-metal or metalloid to those atoms.", "Electrons between the atoms, as in an electride, count as an atom's unless the density has a maximum there.", "The values leave out spin–orbit coupling."], "values": {"mean_charges_e": {"Sc": 1.52, "Ni": -0.58, "Sn": 0.08}, "charges_of_unlike_sites_e": {"Ni1": -0.45, "Ni2": -0.67, "Ni3": -0.63, "Ni4": -0.54}, "mean_basin_volumes_Å3": {"Sc": 10.5, "Ni": 13.8, "Sn": 18.8}}, "structure": {"cell": {"a": 4.84, "c": 23.747}, "sites": [["Sc", "3a", 0, 0, 0], ["Sc", "3a", 0, 0, 0.1262], ["Sc", "3a", 0, 0, 0.5042], ["Ni", "3a", 0, 0, 0.3137], ["Ni", "3a", 0, 0, 0.8133], ["Ni", "9b", 0.1663, 0.8337, 0.3981], ["Ni", "9b", 0.167, 0.833, 0.8963], ["Sn", "3a", 0, 0, 0.6288]], "relaxed_in": "r²SCAN", "starting_structure": "a calculated one from the Alexandria database"}, "ground_state": {"method": "r²SCAN", "program": "our DFT code", "energy_above_hull_meV_per_atom": 11, "magnetic_order": "none"}, "run_times": {"this_property": ["Our DFT code, r²SCAN single point with Bader charges (12 atoms, 500 k-points): 66 s on 4 vCPUs (AMD EPYC)."]}}